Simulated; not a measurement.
{"formula": "NaAuUSe3", "space_group": "Cmcm", "property": "refractive index and optical absorption", "method": {"name": "r²SCAN+rVV10 by independent particles, moved to HSE06's gap, without excitons, local fields, phonons or spin–orbit coupling", "program": "dft", "known_error": "In our test on PbTe, whose gap spin–orbit coupling nearly closes, this method falsely made it a solar cell of 28% efficiency."}, "notes": ["Spin–orbit coupling, which is left out, splits a partly filled f shell, and may change the gap and this spectrum markedly.", "The onsets share the error of HSE06's gap. We have no test on such magnets, and in our tests on four magnetic dioxides of actinides HSE06 missed the measured gap by 0.3 eV on average.", "The remaining notes are on the crystal's structure and ground state.", "A partly filled 5f shell has several states in r²SCAN, and a calculation can end in one that is up to 0.1 eV per atom above the lowest, with another gap and another ranking of the magnetic orders.", "The ground state's moments on uranium are the spins alone, without the orbital moments that spin–orbit coupling brings. The real moments on uranium, and their order, may be quite different, or they may vanish.", "r²SCAN puts the filled 5f levels of uranium too high and the empty ones too low, so the real gap may be much wider than r²SCAN's.", "With spin–orbit coupling a gap in r²SCAN+rVV10 is usually too narrow, so it needn't be nearer the real one than the gap without.", "r²SCAN+rVV10 can choose the wrong magnetic order, or give one to a crystal that really has none."], "caution": "Some of these results are doubtful; see the notes after them.", "values": {"refractive_index_at_long_wavelengths": 2.68, "electronic_permittivity": 7.21, "refractive_index_at_589_nm": 3.03, "refractive_index_at_589_nm_by_polarisation": {"along a": 3.22, "along b": 2.74, "along c": 3.13}, "birefringence_at_long_wavelengths": 0.236, "birefringence_at_589_nm": 0.475, "abbe_number": null, "onset_of_direct_absorption_at_1_per_μm_eV": 1.98, "onset_above_band_gap_eV": 0.26, "onset_of_direct_absorption_at_10_per_μm_eV": 2.96, "direct_absorption_at_589_nm_per_μm": 5.8, "efficiency_of_an_ideal_solar_cell_0.5_μm_thick_by_direct_absorption_percent": 20.1}, "structure": {"cell": {"a": 4.083, "b": 13.608, "c": 10.685}, "sites": [["Na", "4c", 0, 0.2386, 0.25], ["Au", "4c", 0, 0.5345, 0.25], ["U", "4a", 0, 0, 0], ["Se", "4c", 0, 0.9111, 0.25], ["Se", "8f", 0, 0.3578, 0.5544]], "relaxed_in": "r²SCAN+rVV10", "starting_structure": "a calculated one from the Open Quantum Materials Database"}, "ground_state": {"method": "r²SCAN+rVV10", "program": "dft", "energy_above_hull_meV_per_atom": null, "magnetic_order": "antiferromagnetic", "kind_of_order_is_decided_in_this_method": false}, "notes_on_the_results": {"notes": ["Spin–orbit coupling takes much of r²SCAN+rVV10's gap, so this spectrum, which lacks it, may be far from the real one.", "Every transition is moved up by 1.23 eV, which makes the least direct gap 1.89 eV, as in HSE06. The band gap in HSE06 is 1.72 eV, and without phonons nothing is absorbed between the two.", "The transition across r²SCAN+rVV10's least direct gap is forbidden or nearly so: its Kane energy 2|p|²/m is under 0.01 eV. The first transition at that point whose mean Kane energy is 1 eV or more lies 1.08 eV higher.", "Some polarisation reaches 1 per μm at 1.92 eV, and at 2.32 eV all of them do, a spread of 0.40 eV. By axis, it is first reached at 2.09 eV along a, 2.32 eV along b and 1.92 eV along c.", "Up to 9 eV, the mean ε₂, smoothed by 0.1 eV, has peaks of 1.6 at 2.2 eV, 8.8 at 4.8 eV, 8.7 at 6.1 eV and 7.0 at 8.4 eV.", "Light of 589 nm lies above the direct gap, so the index there is the real part of a complex one, which we haven't tested and which can change fast with the wavelength. The mean index rises by 0.1849 from 656 to 486 nm, for an Abbe number of 11.0, which doesn't count, since the crystal absorbs at or near those wavelengths.", "The mean indices, the absorption, its onsets and the efficiency are from n and k averaged over the three principal polarisations, whose permittivities are the eigenvalues of the complex tensor. The electronic permittivity is the mean of those eigenvalues in the static limit, and so needn't be the mean index squared. At 589 nm the three polarisations have indices of 2.74, 3.13 and 3.22, and coefficients 4πk/λ of 0.22, 16 and 1.4 per μm. Where the polarisations differ much, a real film or powder can be far from their mean, depending on its grains' size and orientation.", "Sunlight (AM1.5G) offers 21.8 mA/cm² above the band gap of 1.72 eV, of which a film 500 nm thick on a mirror, with no reflection at its front, absorbs 15.4 by direct transitions. With only the radiative loss of a perfect absorber with that gap, a film's efficiency would be 20.1%. That is as uncertain as the absorption near the edge.", "The shift exceeds the gap that it corrects, so the strength of the absorption near the edge is uncertain. Where that absorption is strong, the index is uncertain too, even at long wavelengths. In a magnet one shift for all transitions is crude, and those within an ion's own shell, which colour many such crystals, are missing. With uranium, spin–orbit coupling could lower the edge by anything from almost nothing to about 1.2 eV, and no value from this spectrum is corrected for that. If p, d or f levels of Au and uranium form a band edge, spin–orbit coupling mixes them, which can brighten a weak or forbidden transition, though not one that parity forbids, and can shrink the spread between polarisations. r²SCAN+rVV10 misplaces the f levels of uranium, so the transitions from or to them are unreliable.", "The remaining notes are on the crystal's structure and ground state.", "The magnetic order is undecided, since the lowest states are too close to rank with confidence.", "The gap depends on the order: in r²SCAN+rVV10 and on the same k-points, another state, with a net moment of 2.0 μB per formula unit, has a gap that is 0.06 eV narrower."]}, "run_times": {"this_property": ["HSE06 single point with band energies, 2 runs (24 atoms, 12 k-points, bands at 5 k-points, spin-polarised): 21 to 35 min each on 32 vCPUs (Intel Xeon).", "PBEsol+U single point, 2 runs (24 atoms, 6 k-points, spin-polarised): 74 s to 7.7 min each on 4 vCPUs (Intel Xeon).", "PBEsol+U search for the lowest filling of the orbitals (24 atoms, 6 k-points, spin-polarised, light settings): 20 min on 4 vCPUs (Intel Xeon).", "r²SCAN+rVV10 single point with independent-particle optics, 2 runs (24 atoms, 72 k-points, spin-polarised): 19 min (1 k-point for the optics, 84 empty bands) and 64 min (156 empty bands, k·p interpolation between the k-points) on 16 vCPUs (Intel Xeon).", "Together these used 54 vCPU-hours."]}}